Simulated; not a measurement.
{"formula": "ZnHfCl6", "space_group": "P-31c", "property": "spin–orbit splittings at the band edges", "method": {"name": "r²SCAN with spin–orbit coupling", "program": "dft", "known_error": "In our tests on 11 semiconductors with no atom heavier than tellurium, r²SCAN's split-off energies were typically 5% under the measured ones (in Carrier and Wei, arXiv:cond-mat/0403409), while its gaps are usually too narrow, and its spin splittings have had only one test against measurement (Sakano et al., arXiv:1205.3005)."}, "notes": ["The bands, and so the gap, were made self-consistent with spin–orbit coupling, with no atom moved.", "The crystal has an inversion, which with time reversal keeps every level twofold, so no band's spins are split.", "Coordinates of k are in the reciprocal axes of the conventional cell.", "The remaining notes are on the crystal's structure and ground state.", "The gap of a halide in r²SCAN+rVV10 is typically 25 to 35% too narrow, by our tests."], "values": {"r²SCAN_gap_without_the_coupling_eV": 4.16, "r²SCAN_gap_with_the_coupling_eV": 4.14, "valence_top_at": "near k = (0.67, −0.33, 0.17)", "conduction_bottom_at": "Γ", "valence_spin_splitting_meV": 0, "valence_spin_splitting_coefficient_α_eV_Å": 0, "conduction_spin_splitting_meV": 0, "conduction_spin_splitting_coefficient_α_eV_Å": 0}, "structure": {"cell": {"a": 6.222, "c": 11.717}, "sites": [["Zn", "2a", 0, 0, 0.25], ["Hf", "2c", "1/3", "2/3", 0.25], ["Cl", "12i", 0.0202, 0.3338, 0.1301]], "relaxed_in": "r²SCAN+rVV10", "starting_structure": "a calculated one, made by putting other elements into a structure from the Materials Project or the Crystallography Open Database and relaxing it with the learned potential PET-OMat"}, "ground_state": {"method": "r²SCAN+rVV10", "program": "dft", "energy_above_hull_meV_per_atom": 0, "magnetic_order": "none"}, "notes_on_the_results": {"notes": ["Without the coupling, neither edge is a threefold level that lies clear of the other bands, so no split-off energy is given."]}, "run_times": {"this_property": ["r²SCAN single point, 2 runs (16 atoms): 10 s (32 k-points) and 21 s (144 k-points) on 4 vCPUs (Intel Xeon).", "r²SCAN single point with band energies (16 atoms, 32 k-points, bands at 39 k-points): 8 s on 16 vCPUs (Intel Xeon).", "r²SCAN single point with band energies (16 atoms, 32 k-points, bands at 22 k-points): 19 s on 4 vCPUs (Intel Xeon).", "r²SCAN+SOC single point with band energies (16 atoms, 32 k-points, with a search for the band edges over many further k-points): 20 s on 16 vCPUs (Intel Xeon).", "Together these used 11 vCPU-minutes."]}}